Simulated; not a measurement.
{"step": "CH2OH* → CH2* + OH*", "face": "RuAl(110)", "about": "Part of a network of reactions for the thermal atomic layer deposition of RuAl on itself. The slab was cut from the crystal at rev-vdW-DF2's lattice (a = 2.993 Å), and is 6.3 Å thick, with its lowest 50% of atoms held and Al and Ru outermost. In rev-vdW-DF2 its surface energy is 42% above that of the lowest face that was tried, (100), at chemical potentials midway between those of the film's equilibria with its two neighbouring solids. In rev-vdW-DF2's tests of this slab with Cl, CO and an adatom, a finer k-mesh than the energies' moved an energy of adsorption by up to 0.007 eV (0.4%), a wider cell (where the site was the same) by 0.01 eV (0.6%), and more held layers by 0.05 eV (2.7%), where the percentages are of those energies' mean size. The clean slab has no moment in rev-vdW-DF2, but r²SCAN+rVV10 has a magnetic state that is 1 meV an atom lower, which isn't used.", "method": "Plane-wave PAW DFT in our DFT code. rev-vdW-DF2 made the structures and vibrations, from starts that learned potentials proposed, and r²SCAN+rVV10, optB88-vdW and RPBE are single points on those structures. optB88-vdW is close kin to rev-vdW-DF2, so their agreement shows little, and RPBE has no dispersion, so it binds large fragments too weakly. A star marks what is adsorbed. Each fragment is alone in its cell on a clean face, where a film that grows is crowded and rough. Energies are electronic, with no zero-point energy unless they say so. The slab is Al32Ru32, with its lowest 32 atoms held, in a cell of 1.01 nm² by 22.5 Å, with a dipole correction. Its k-mesh is 2×2 shifted for structures and 3×3 for energies, which are extrapolated from a Gaussian smearing of 0.2 eV. Each energy had a search for lower electronic states. rev-vdW-DF2's also tested for a magnet, and the other methods have spin only where it found one. Wavenumbers are with the slab held still, so by the reduced mass the stretch of a bond to one of its atoms is too low, by up to about half where that atom is much the lighter. Reactants and products are each at their lowest found, and apart, from runs that aren't among those timed here. Atoms count as bonded within 1.22 times the sum of their covalent radii plus 0.1 Å, and hollows of different stacking aren't told apart.", "search": "The learned potential PET-MAD began 18 scans and 40 guesses with the bonds half made, and refined the lowest, which it also tried at 24 other places. Another learned potential climbed from 32 copies of the lowest tops. DFT tried 2 of the lowest paths, and a lower one may exist. Moves between sites and conformers are taken to be faster than the step. One calculator jumped between all these structures, which is the likely cause of any warning on its trajectory's energy.", "known_errors": ["Against 15 barriers of small molecules on Ru, Rh, Ir and NiAl, derived from measurements (three are those of functionals that match molecular beams, one of them RPBE), the mean absolute error was 0.41 eV (46% of the mean size) in rev-vdW-DF2, 0.50 (55%) in r²SCAN+rVV10, 0.35 (39%) in optB88-vdW and 0.16 (18%) in RPBE. On average rev-vdW-DF2 put the 7 from the gas 0.56 eV (77%) too low, the 5 splittings on the surface 0.29 eV (31%) too low and the 3 recombinations 0.28 eV (22%) too high. In rev-vdW-DF2, 29 differences between them of over 0.2 eV (0.87 on average) were 58% off, and 86% had the right sign. So rev-vdW-DF2 missed our pass mark (0.2 eV and 25%, with differences under 50% off and 85% right in sign). RPBE met it. Trends between faces are barely tested. No measured case had a halogen, a precursor or a large ligand, or was on Mo or a silicide.", "A random 162 steps were searched again on PET-MAD alone, about three times as hard and from another seed. In rev-vdW-DF2 its top was over 0.1 eV lower (about 14% of a typical barrier) in 24, and that much higher in 11. Only 10 of the lower ones were converged saddles that lead to the products, and those were at most 0.5 eV lower.", "As a test of the program alone, VASP made r²SCAN+rVV10 single points on the same structures for 1099 steps of smaller fragments without spin. Its barriers differed from our DFT code's by a mean 0.004 eV (0.6% of their mean size), and by at most 0.03."], "outcome": "The top is a saddle that was converged on DFT's forces, with a negative curvature along its mode. DFT relaxations from its two sides gave the structures before and after it. Those could stop at 0.05 eV/Å, so either may be a shelf and no true minimum.", "top_above_the_reactants_eV": {"rev-vdW-DF2": 0.19, "r²SCAN+rVV10": 0.18, "optB88-vdW": 0.17, "RPBE": 0.21, "range": "0.04 eV, 21% of their mean size (0.02 eV without RPBE)"}, "reaction_energy_eV": {"rev-vdW-DF2": -1.05, "r²SCAN+rVV10": -1.14, "optB88-vdW": -1.12, "RPBE": -0.95, "range": "0.19 eV, 18% of their mean size (0.09 eV without RPBE)", "signs": "agree"}, "rates": {"about": "By transition-state theory, at kT/h over the highest in free energy of the top and the two sides, with no tunnelling, diffusion or count of equivalent paths. Where two fragments meet, a constant is per site, and is to be multiplied by both coverages. The adsorbate's atoms vibrate harmonically on a rigid slab, with imaginary modes and those under 50 cm⁻¹ raised to that, which understates the entropy of what is loosely bound.", "°C": [200, 300, 400], "forward": {"rev-vdW-DF2_zero_point_change_to_the_top_eV": -0.08, "rev-vdW-DF2_prefactor_over_the_top_at_300_°C_per_s": "9.0e+12", "log10_rate_constant_per_s": {"rev-vdW-DF2": [11.8, 12.0, 12.2], "r²SCAN+rVV10": [11.8, 12.1, 12.3], "optB88-vdW": [12.0, 12.2, 12.4], "RPBE": [11.6, 11.9, 12.1], "range": [0.4, 0.3, 0.3], "range_without_RPBE": [0.2, 0.2, 0.2]}}, "backward": {"rev-vdW-DF2_zero_point_change_to_the_top_eV": -0.02, "rev-vdW-DF2_prefactor_over_the_top_at_300_°C_per_s": "3.0e+12", "log10_rate_constant_per_s": {"rev-vdW-DF2": [-0.6, 1.7, 3.3], "r²SCAN+rVV10": [-1.3, 1.1, 2.7], "optB88-vdW": [-1.1, 1.3, 2.9], "RPBE": [0.3, 2.4, 3.9], "range": [1.6, 1.3, 1.2], "range_without_RPBE": [0.7, 0.6, 0.6]}}}, "in_rev-vdW-DF2": {"apart": {"CH2OH*": "C to 1 Al and 2 Ru; H to 1 Ru; O to 1 Al", "CH2*": "C to 1 Al and 2 Ru", "OH*": "O to 2 Al"}, "along_the_path": {"before": {"eV_against_the_top_on_the_structures_mesh": -0.16, "parting_C1–O4_Å": 1.51, "bonded": "C to 1 Al and 2 Ru; H to 1 Ru; O to 1 Al"}, "top": {"eV_against_the_top_on_the_structures_mesh": 0.0, "parting_C1–O4_Å": 1.87, "bonded": "C to 1 Al and 2 Ru; H to 1 Ru; O to 1 Al"}, "after": {"eV_against_the_top_on_the_structures_mesh": -0.94, "parting_C1–O4_Å": 3.41, "bonded": "C to 1 Al and 2 Ru; H to 1 Ru; O to 1 Al and 1 Ru"}}, "at_the_top": {"bonds_to_the_slab_Å": {"C1–Ru(s)": [2.03, 2.13], "C1–Al(s)": [2.45], "H3–Ru(s)": [1.81], "O4–Al(s)": [1.89]}, "own_bonds_Å": {"C1–H2": 1.1, "C1–H3": 1.22, "O4–H5": 0.98}, "bader_charge_e": -0.82, "bader_charges_e": {"C1": -0.31, "H2": 0.1, "H3": 0.01, "O4": -1.16, "H5": 0.54}, "work_function_eV": {"clean": 4.91, "with_it": 4.51}, "d_band_centre_of_the_bonded_atoms_when_clean_eV": -0.83, "largest_move_of_a_slab_atom_Å": 0.15, "wavenumbers_cm-1": "352i 135 165 304 418 457 550 609 733 786 959 1482 1895 2956 3553", "structure_Å": "C1 0.00 0.00 1.51; H2 0.01 0.59 2.45; H3 -0.82 -0.84 1.81; O4 1.50 -1.01 1.97; H5 1.22 -1.82 2.45; Al(s) 1.60 -1.19 0.09; Ru(s) -1.11 -1.07 0.04; Ru(s) 0.60 1.29 0.06"}}, "run_times": ["a search for a fragment's poses with the learned potential PET-MAD (69 atoms): 151 s on 16 vCPUs (Intel Xeon).", "a search for a step's saddles with the learned potential PET-MAD (69 atoms): 422 s on 16 vCPUs (Intel Xeon).", "rev-vdW-DF2 search for a saddle and its ends in our DFT code, with the learned potential PET-MAD choosing the steps (69 atoms): 808 s on 16 vCPUs (AMD EPYC).", "rev-vdW-DF2 relaxation of a slab in our DFT code (64 atoms): 22 s on 16 vCPUs (AMD EPYC).", "rev-vdW-DF2 single point on a slab in our DFT code, with a search for lower electronic states, 3 runs (64 to 69 atoms): 40 to 566 s each on 16 vCPUs (Intel Xeon).", "r²SCAN+rVV10 single point on a slab in our DFT code, with a search for lower electronic states, 2 runs (64 to 69 atoms): 60 to 118 s each on 16 vCPUs (AMD EPYC).", "optB88-vdW single point on a slab in our DFT code, with a search for lower electronic states, 2 runs (64 to 69 atoms): 61 s each on 16 vCPUs (Intel Xeon).", "RPBE single point on a slab in our DFT code, with a search for lower electronic states, 2 runs (64 to 69 atoms): 22 to 26 s each on 16 vCPUs (Intel Xeon).", "searches for saddles and their ends with a learned potential, and not DFT (69 atoms): 13 s on one shared H100.", "rev-vdW-DF2 force constants of an adsorbate by finite differences in our DFT code (69 atoms): 252 s on 16 vCPUs (AMD EPYC)."]}